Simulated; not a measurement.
{"film": "amorphous In–Ga–Zn oxide (In:Ga:Zn = 3:1:2)", "defect": "one H in an oxygen vacancy", "method": "Plane-wave PAW DFT in VASP 6.6.1, with the potentials In_d, Ga_d_GW, Zn, O and H, at 450 eV, in a periodic amorphous cell of about 72 metal atoms, made self-consistent at the one k-point (¼, ¼, ¼). Each run begins with a rough one in PBEsol, which in a charged cell gives a BRMIX warning, as it starts from neutral atoms. Every run is a single point at a structure that r²SCAN relaxed in our DFT code, in a cell that a learned potential had quenched. A defect's structure is a minimum from a search about one site. It needn't be the lowest there, nor its charge the stable one. The cell has one defect for about 100 O, and a uniform background cancels any charge. Its O are matched to the perfect film's by the least movement, which also names any vacant site, and a distance from the defect is from the nearest of that site and its H. r²SCAN and LAK are meta-GGAs, and HSE06 is a screened hybrid. A shift is a core electron's binding energy, as XPS sees it, less its element's mean in the perfect cell. An initial-state shift has no hole, and is that of the depth of r²SCAN's 1s level, for the metals too. A shift with the hole comes from the cost in total energy of taking an electron from one atom's O 1s, In 3d, Ga 2p or Zn 2p shell and out of the cell, while the valence electrons relax, without spin, and the atoms and the other core electrons are held. That cost less the 1s level's depth is set against its mean over eight O, or two atoms of that metal, drawn at random from the perfect cell, and the difference is added to the initial-state shift. A defect's cell is aligned with the perfect one on the levels of the half of the atoms that lie furthest from the defect. The atoms described are any hydroxyl's O, the nearest metal to any H on metal and, where electrons are trapped, the nearby metal or pair of metals whose spheres gain most s electrons in r²SCAN. Beside an H, those must also match the metals that hold the electrons in our DFT code. If that leaves no O or no metal, the most changed one is added, which is that within 4 Å whose 1s level the defect moves most, up or down. In, Ga and Zn count as bonded to O within 2.65, 2.35 and 2.5 Å, and to H within 2.45, 2.2 and 2.25, and H to O within 1.3.", "film's_making": "The film is modelled by 7 cubic, periodic and stoichiometric cells of 168 atoms, with no surface and no hydrogen of their own. A learned potential cooled each from a melt, at 10 K/ps from 1,900 to 700 K, at no pressure. 1 more of this film's cells was dropped for beginning to crystallise. r²SCAN relaxed the cells to zero pressure, though a cube keeps a shear stress of about 1 GPa, and aged them: it put a vacancy (neutral, and +2) or a proton at each O, or a hydride beside each metal atom, relaxed, undid that and relaxed again, and kept any form that was over 0.04 eV lower with no O–O or metal–metal bond. A wider search can still find lower ones. A sputtered or ALD film isn't made so, and its structure may differ.", "known_errors": "An initial-state shift can have the wrong sign beside a defect: in our first 450 or so defects, r²SCAN's hole added 0.4 to 1.0 eV at a hydroxyl, and took 0.3 to 1.0 eV from a metal with trapped electrons, 0.2 ± 0.1 from a hydride's metal and 0.1 ± 0.2 from an O beside a vacancy. Beside a charged defect that was alone, with no free carriers, the shifts would be roughly 0.2 eV higher for each positive charge and lower for each negative one, which can be 100% of them, and that isn't added. The few drawn atoms leave the zero of the shifts with a hole unsure by about 0.04 eV, or 8% of a shift of 0.5 eV. In five defects' cells, a cutoff of 600 eV or four k-points moved r²SCAN's shifts by at most 0.01 eV, or 2% of their mean size. Between gases, such shifts were within about 5% of those of PySCF with all electrons, though each metal had only two or three gases. No larger cell was tried, and no second code has repeated a film.", "lab_check": "Against hydroxyls' measured O 1s shifts in eight crystalline hydroxides and oxyhydroxides, r²SCAN's were 14% (0.16 eV) off on average, mostly too small, which passes our bar of 25%. LAK's and HSE06's were 12% off. In amorphous InGaZnO₄, ZnGa₂O₄ and ZnAl₂O₄, seven separations of O 1s from a metal's line, less the same in that metal's own oxide, were 92% (0.23 eV) off in r²SCAN, which misses that bar, though the sources themselves scatter by 0.1 to 0.3 eV. The shifts of metal–metal bonds in GaSe and InSe had the right sign and were 33% too small, but are too few for a test. No shift at a vacancy or a hydride was checked.", "series": "XPS shifts: single H atoms in oxygen vacancies in amorphous In–Ga–Zn oxide (In:Ga:Zn = 3:1:2)", "cell": {"name": "cell 7, site 147", "atoms_with_no_defect": "In36 Ga12 Zn24 O96", "side_Å": 12.89, "film's_density_g/cm³": 6.19}, "charge": "+1", "hydrogen_is": "H on metal", "metals_about_the_vacant_site_in_the_perfect_film": "In3Ga", "atoms_within_4_Å_of_the_defect_or_described_below,_by_their_numbers_in_this_cell,_xyz_in_Å": "the vacant site: -0.34 -0.23 -0.18; H 167: 0.00 0.00 0.00; In 23: 0.55 1.43 -0.97; In 26: 1.21 -0.69 1.35; In 6: -1.96 -0.46 1.47; O 136: -1.08 1.49 1.80; O 111: 1.27 -0.30 -2.23; O 163: -2.45 -1.77 -0.10; O 115: -0.39 -1.85 2.00; Ga 39: -1.60 -2.34 -1.61; O 153: 2.43 -1.85 0.13; O 148: 1.81 1.11 2.21; O 117: 0.00 -3.13 -1.47; Zn 65: 1.68 -2.23 -1.69; O 150: -0.88 2.73 -1.67; O 114: 1.37 3.05 0.16; O 83: -1.61 -1.31 -3.16; O 143: -3.42 0.78 -1.49; Zn 67: -0.04 -0.22 -3.73; Zn 71: 0.26 2.00 3.11; O 89: -3.59 0.89 1.36; O 78: 1.92 2.40 -2.38", "atoms": [{"line": "O 1s of atom 115", "is": "the most changed O within 4 Å", "neighbours_(and_how_many_O_each_metal_has)": "In at 2.08 Å (4 O), In at 2.17 Å (5 O), In at 2.33 Å (6 O), In at 2.35 Å (5 O)", "from_the_defect_Å": 2.71, "in_the_perfect_film": "In at 2.08 Å (5 O), In at 2.23 Å (6 O), In at 2.25 Å (6 O), In at 2.27 Å (5 O)", "moved_from_there_Å": 0.11, "initial-state_shift_in_r²SCAN_eV": 0.16, "of_which_the_change_from_the_perfect_film_eV": 0.23, "shift_with_the_hole_eV": {"r²SCAN": -0.04, "LAK": -0.02, "HSE06": -0.01}}, {"line": "In 3d of atom 23", "is": "the nearest metal to an H on metal", "neighbours": "O at 2.05, 2.13, 2.19 and 2.26 Å; H at 1.82 Å; nearest metal In at 3.03 Å", "from_the_defect_Å": 1.82, "in_the_perfect_film": "O at 2.07, 2.08, 2.13, 2.18 and 2.28 Å; nearest metal In at 3.04 Å", "moved_from_there_Å": 0.07, "initial-state_shift_in_r²SCAN_eV": 0.7, "of_which_the_change_from_the_perfect_film_eV": 0.29, "shift_with_the_hole_eV": {"r²SCAN": 0.45, "LAK": 0.46, "HSE06": 0.48}}], "other_atoms_within_4_Å": {"columns": "the atom (and its neighbours), its distance from the defect in Å, its initial-state shift in r²SCAN, and the change in that from the perfect film, in eV", "rows": ["In 26 (4 O and 1 H, was 5 O) 1.94 0.49 0.24", "In 6 (5 O, was 6 O) 2.31 0.11 0.26", "O 136 (InGaZn) 2.58 -0.05 0.23", "O 111 (In2Zn2) 2.58 0.47 0.14", "O 163 (In2Ga) 2.61 0.09 0.12", "Ga 39 (4 O) 2.84 0.10 0.06", "O 153 (In2Zn2) 3.06 0.54 0.02", "O 148 (In3Zn, was In2Zn) 3.06 0.07 0.02", "O 117 (InGaZn) 3.19 -0.36 0.13", "Zn 65 (4 O) 3.22 -0.09 -0.01", "O 150 (In2Zn2) 3.32 0.00 0.05", "O 114 (In3Zn) 3.34 -0.20 0.00", "O 83 (InGaZn2) 3.41 0.62 0.04", "O 143 (InZn2) 3.49 -0.37 -0.05", "Zn 67 (4 O) 3.57 0.41 -0.01", "Zn 71 (4 O) 3.71 -0.04 0.07", "O 89 (In2GaZn) 3.76 -0.18 0.00", "O 78 (In4Zn, was In3Zn) 3.89 -0.13 0.01"]}, "initial-state_shifts_in_r²SCAN_of_the_cell's_95_O": {"mean_change_from_the_perfect_film_of_the_13_within_4_Å_eV": 0.07, "greatest_eV": {"here": 0.98, "at_the_same_sites_in_the_perfect_film": 0.93}, "number_over_+0.8_eV": {"here": 1, "at_the_same_sites_in_the_perfect_film": 1}}, "rough_addition_to_the_shifts_beside_the_defect_if_it_were_alone,_with_no_background_or_free_carriers,_as_a_point_charge_in_the_film's_calculated_static_permittivity_eV": 0.19, "mean_seconds_for_one_hole_on_16_vCPUs,_with_the_last_two_starting_from_r²SCAN's_orbitals": {"the start in PBEsol": 243, "r²SCAN": 370, "LAK": 485, "HSE06": 2795}, "run_times": ["r²SCAN ground state, with core levels and field gradients, in VASP, 2 runs (168 atoms): 424 to 721 s each on 16 vCPUs (AMD EPYC).", "single points with a core hole in r²SCAN, then LAK, then HSE06, in VASP, 2 runs (168 atoms): 3,861 to 3,928 s each on 16 vCPUs (AMD EPYC).", "LAK ground state, with core levels and field gradients, in VASP (168 atoms): 575 s on 16 vCPUs (AMD EPYC).", "HSE06 ground state, with core levels and field gradients, in VASP (168 atoms): 2,096 s on 16 vCPUs (AMD EPYC)."]}